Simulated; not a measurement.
{"formula": "CoPt5Bi", "space_group": "P4/mmm", "property": "altermagnetism and spin splitting", "method": {"name": "r²SCAN", "program": "dft", "known_error": "Its classing of a given order agreed with a second analysis for all 137 antiferromagnets in our tests, so it is as sure as the calculated order and structure."}, "notes": ["The values leave out spin–orbit coupling.", "The remaining notes are on the crystal's structure and ground state.", "r²SCAN puts the magnetic metals Cr, Fe and Co too low in energy beside many of their compounds, so one that has been made can seem unstable, most of all where that element is among its competing phases.", "r²SCAN can give a metal moments that are too large, or that the real one lacks, and can choose the wrong order."], "structure": {"cell": {"a": 3.896, "c": 7.97}, "sites": [["Co", "1a", 0, 0, 0], ["Pt", "1c", 0.5, 0.5, 0], ["Pt", "4i", 0, 0.5, 0.2398], ["Bi", "1d", 0.5, 0.5, 0.5]], "relaxed_in": "r²SCAN", "starting_structure": "a calculated one from the Alexandria database"}, "values": {"is_altermagnet": false, "largest_spin_moment_within_a_sphere_μB": 2.35}, "ground_state": {"method": "r²SCAN", "program": "dft", "energy_above_hull_meV_per_atom": 67, "magnetic_order": "antiferromagnetic"}, "notes_on_the_results": {"notes": ["In the calculated order, spins are parallel out to 7.79 Å, and opposed in all of the Co–Co pairs at 7.97 Å and in none at 8.71 Å. The real crystal's pattern can be another.", "It isn't an altermagnet, since a translation takes one spin's atoms to the other's, which makes the two spins' bands the same at every k-point. None of the orders that were searched is one."]}}